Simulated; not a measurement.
{"formula": "MnAl2I2Cl6", "space_group": "C2/m", "property": "band gap", "method": {"name": "HSE06, without phonons or spin–orbit coupling, but for the values that name the coupling", "program": "dft"}, "notes": ["Whether the gap is direct is judged in the zone of the magnetic cell, which is twice as large as the crystal's primitive cell and folds its bands.", "Excitations within a partly filled d shell can absorb light far below this gap.", "That is with the moments along c, and is only an estimate, since a magnet's band edges may be other states in the two methods.", "The remaining notes are on the crystal's structure and ground state.", "r²SCAN+U+rVV10 can choose the wrong magnetic order, or give one to a crystal that really has none."], "caution": "The crystal's structure or ground state is in some doubt; see the notes after the results.", "structure": {"cell": {"a": 12.309, "b": 8.647, "c": 6.562, "beta": 99.09}, "sites": [["Mn", "2a", 0, 0, 0], ["Al", "4i", 0.1889, 0, 0.6912], ["I", "4i", 0.2, 0, 0.3076], ["Cl", "4i", 0.3533, 0, 0.8386], ["Cl", "8j", 0.0919, 0.1914, 0.7845]], "relaxed_in": "r²SCAN+U+rVV10 (U = 1.7 eV on Mn)", "starting_structure": "a calculated one from the Open Quantum Materials Database"}, "values": {"band_gap_eV": 4.73, "gap_type": "direct", "least_direct_gap_eV": 4.73, "band_gap_with_spin_orbit_eV": 4.57, "sizes_of_the_largest_moments_within_atomic_spheres_μB": {"Mn": 4.5}}, "ground_state": {"method": "r²SCAN+U+rVV10", "program": "dft", "energy_above_hull_meV_per_atom": 71, "band_gap_eV": 4.02, "band_gap_with_spin_orbit_eV": 3.86, "magnetic_order": "antiferromagnetic"}, "notes_on_the_results": {"notes": ["The gap with spin–orbit coupling is HSE06's, less the 0.16 eV that the coupling takes from the gap in r²SCAN+U+rVV10 on this structure.", "The remaining notes are on the crystal's structure and ground state.", "The crystal's relaxation moved far from the starting structure."], "on_the_method": {"known_error": "We have no test on such salts of divalent manganese, and in our tests on ten ionic halides without moments, to which it gave 4 to 6 eV, HSE06 was 1.1 to 2.6 eV narrower than the measured band gap."}}, "run_times": {"this_property": ["HSE06 single point with band energies (22 atoms, 12 k-points, bands at 5 k-points, spin-polarised): 56 s on 32 vCPUs (Intel Xeon)."]}}